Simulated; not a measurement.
{"formula": "Sr2CoSi2O7", "space_group": "P-42_1m", "property": "relaxed structure and formation energy", "method": {"name": "r²SCAN+U (U = 2.3 eV on Co)", "program": "dft", "known_error": "On oxides and halides with a U in our tests, it missed measured formation enthalpies by 0.03 eV per atom and volumes by 1% on average. Its competing phases and elements may have used any of our builds. Put on one zero, their energies agreed within 0.13 meV per atom in nine of ten, but about one magnetic run in fifty ended in another state."}, "notes": ["A learned potential took the relaxation's first steps, and DFT finished it. No distortion of lower symmetry was looked for, except any that an order of spins or orbitals brings, so the crystal may be unstable against one.", "The hull is built from a list of measured and predicted phases of these elements, in the same method. Most of those were relaxed by a learned potential and then loosely by DFT, which in a few left the potential's cell as it was.", "The energies of the metals with a U, and of O₂, F₂ and Cl₂, each have a shift that is fitted to measured formation enthalpies.", "A label such as O1 counts that element's sites, in the structure's order.", "The formation energy is relative to fcc Sr (ferromagnetic in r²SCAN, unlike the real metal; the moments lower that metal by about 8 meV per Sr atom), Co's fitted energy, diamond Si and O₂'s fitted energy.", "Our list of phases has no other structure of this formula, so none was compared.", "The relaxed crystal is itself among the listed phases, one from the Materials Project.", "In our tests on oxides, the gap in r²SCAN with a U missed measured ones by 0.5 eV on average, and was about as often too wide as too narrow.", "r²SCAN+U can choose the wrong magnetic order, or give one to a crystal that really has none."], "caution": "Some of these results are doubtful; see the notes after them.", "structure": {"cell": {"a": 8.036, "c": 5.165}, "sites": [["Sr", "4e", 0.1658, 0.6658, 0.4934], ["Co", "2a", 0, 0, 0], ["Si", "4e", 0.3618, 0.8618, 0.0548], ["O", "2c", 0, 0.5, 0.8381], ["O", "4e", 0.3602, 0.8602, 0.7449], ["O", "8f", 0.0795, 0.1917, 0.7991]], "relaxed_in": "r²SCAN+U (U = 2.3 eV on Co)", "before_relaxation": {"source": "a calculated one from the Materials Project", "space_group": "P-42_1m", "cell": {"a": 8.106, "c": 5.229}, "sites": [["Sr", "4e", 0.1666, 0.6666, 0.4936], ["Co", "2a", 0, 0, 0], ["Si", "4e", 0.3617, 0.8617, 0.0551], ["O", "2c", 0, 0.5, 0.8359], ["O", "4e", 0.3602, 0.8602, 0.7461], ["O", "8f", 0.0799, 0.1911, 0.7988]]}}, "values": {"formation_energy_eV_per_atom": -3.022, "energy_above_hull_meV_per_atom": 0, "band_gap_eV": 3.68, "gap_is_direct": false, "least_direct_gap_eV": 3.76, "density_g_per_cm3": 4.01, "volume_Å3_per_atom": 13.9, "magnetic_order": "antiferromagnetic", "kind_of_order_is_decided_in_this_method": true, "net_moment_μB_per_formula_unit": 0.0, "dimensions_of_bonding": 3, "is_polar": false, "nearest_neighbours_Å": {"Si–O": 1.6, "Co–O": 1.96, "Sr–O": 2.55}, "neighbours": {"Sr": "8 O at 2.55 to 2.77 Å", "Co": "4 O at 1.96 Å [CoO₄ tetrahedron, angles 106 to 116°]", "Si": "4 O (1 at 1.60, 2 at 1.63 and 1 at 1.67 Å) [SiO₄ tetrahedron, angles 102 to 117°]", "O1": "2 Si at 1.67 Å (141° apart) and 2 Sr at 2.59 Å", "O2": "1 Si at 1.60 Å and 3 Sr (1 at 2.56 and 2 at 2.75 Å)", "O3": "1 Si at 1.63 Å, 1 Co at 1.96 Å (Si–O–Co 120°) and 2 Sr at 2.55 and 2.77 Å"}, "shortest_distances_of_other_pairs_Å": {"Co–Si": 3.13, "Si–Si": 3.14, "Sr–Si": 3.18, "Sr–Sr": 3.77, "Sr–Co": 3.93}, "lowest_mixture_of_other_formulas": [{"formula": "SrSiO3", "space_group": "C2/c", "share_of_atoms": 0.833, "formation_energy_eV_per_atom": -3.359, "structure_is_from": "the Materials Project"}, {"formula": "CoO", "space_group": "P6_3mc", "share_of_atoms": 0.167, "formation_energy_eV_per_atom": -1.233, "structure_is_from": "the Materials Project"}], "energy_above_that_mixture_meV_per_atom": -17}, "measured": ["Measured: saturation moment per atom 0.2917 μB (single crystal, in a saturating field, 2 K, high-field magnetization up to 32 T)."], "notes_on_the_results": {"notes": ["Through its 8 O, Sr shares a face with 1 Sr, edges with 4 Sr and 3 Si, and corners with 4 Co and 3 Si. Through its 4 O, Co shares corners with 8 Sr and 4 Si. Through its 4 O, Si shares edges with 3 Sr, and corners with 3 Sr, 2 Co and 1 Si (Si–O–Si 141°).", "The CoO in the mixture lies 4 meV per atom below its usual form, which is in space group Fm-3m (COD 1533087).", "Occupations of the d shells' natural orbitals, out of 1 for each spin, with U = 2.3 eV on Co: Co, majority 1.00 × 2, 0.99 × 3 and minority 1.00 × 2, 0.11, 0.08 × 2.", "The electrons with a U may settle in several states, and this is the lowest that a search found in this cell.", "The band gap is indirect, from M to Γ. The least direct gap lies at Γ."]}, "run_times": {"relaxation_and_ground_state": ["The learned potential PET-OMat, first guess at the structure, which DFT may not use (24 atoms): 9 s on 4 vCPUs (AMD EPYC).", "r²SCAN+U single point, 10 runs (spin-polarised): from 16 s (24 atoms, 16 k-points, light settings) to 41 s (48 atoms, 8 k-points, light settings) on 4 vCPUs (AMD EPYC), summing to 4.2 min.", "r²SCAN+U single point, 3 runs (spin-polarised): from 16 s (48 atoms, 8 k-points, light settings) to 30 s (24 atoms, 175 k-points) on 16 vCPUs (AMD EPYC), summing to 67 s.", "r²SCAN+U search for the lowest filling of the orbitals, 2 runs (24 atoms, 8 k-points, spin-polarised, light settings): 24 to 73 s each on 4 vCPUs (AMD EPYC).", "r²SCAN+U relaxation (24 atoms, 24 k-points, spin-polarised, 5 steps): 20 s on 16 vCPUs (AMD EPYC).", "r²SCAN+U single point (24 atoms, 16 k-points, light settings): 12 s on 4 vCPUs (AMD EPYC).", "r²SCAN+U single point with band energies, 2 runs (24 atoms, 175 k-points, spin-polarised): 32 s (bands at 6 k-points) and 52 s (bands at 43 k-points) on 16 vCPUs (AMD EPYC).", "Together these used 70 vCPU-minutes."]}}